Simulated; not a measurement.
{"material": "amorphous Y₀.₈Zr₀.₂O₁.₆ on GaN", "family": "amorphous insulators on GaN and silicon carbide", "design": {"channel": "GaN", "host": "Y", "guest": "Zr", "share": 0.2, "nitrogen": 0}, "what": "one periodic stack of amorphous Y₀.₈Zr₀.₂O₁.₆ and GaN(0001), with two interfaces", "formula": "Ga120Y32Zr8H18N120O73", "method": "Quenched from the melt with the learned potential PET-MAD, and partly relaxed in r²SCAN with the channel's inner planes held. The barriers use this stack's line-up, HSE06 edges for the channel, and dielectric-dependent PBE0 edges for the vibrating glass. The channel is two mirrored halves, whose backs are capped with hydrogen and face each other across a gap.", "check_against_measurements": {"summary": "Barriers for holes were compared with 18 photoemission values from three groups, mostly of simple oxides on GaN. A change of insulator within one group's values was 0.63 eV off, against 1.03 eV for predicting no change, but among the metal oxides alone it was hardly better than predicting no change. Barriers for electrons failed the same check (1.6 eV off, no better than no change), and oxynitrides, the interface's own dipole and the other properties are unchecked.", "properties": {"barrier for holes": {"bar": "missed, with an error in a change of 0.63 eV, where 0.5 was allowed and predicting no change gives 1.03", "least_change_taken_as_resolved": "0.65 eV"}}, "failed": {"barrier for electrons": "an error in a change of 1.63 eV, against a bar of 0.50 and 1.60 for predicting no change"}}, "known_limit": "Against 12 measured cases on GaN and SiC, ten of this method's conduction edges were within about 0.8 eV, as often high as low. MgO's was about 3 eV too low, and that of an oxide of Al and Ti 1.5 eV too high. So a change in the barrier for electrons between insulators was no better than predicting none.", "caveats": ["By our own rule, a cell is partly crystallised if its cations' strongest Bragg peak is over half a perfect crystal's. Glassy ones have 0.15 to 0.4 of it, and some lie between.", "The hybrid's gaps of these glasses can miss those of real films by about 2 eV either way. Silica's is 9.9 eV against a measured 8.9 (Afanas'ev and Stesmans, 2000), and MgO's barriers on GaN are 2.3 eV for holes and 0.1 for electrons, against a measured 1.2 and 2.8 (Supardan and colleagues, 2019)."], "quench_ps": 13.8, "partly_crystallised": false, "strongest_bragg_peak_of_the_cations": 0.341, "barriers_ev": {"electrons": 1.166, "holes": 1.287}, "r2scan_gap_at_one_k_point_ev": 2.09, "largest_force_left_ev_angstrom": 0.063, "structure_from_learned_potential": {"lattice_angstrom": [[9.567, 5.524, 0.0], [-9.567, 5.524, 0.0], [0.0, 0.0, 46.096]], "sites_fractional": [["Ga", 0.995, 0.4966, 0.6102], ["Ga", 0.1615, 0.8325, 0.611], ["Ga", 0.0024, 0.0036, 0.6123], ["Ga", 0.1604, 0.3326, 0.6091], ["Ga", 0.3326, 0.6669, 0.6016], ["Ga", 0.3346, 0.1702, 0.6098], ["Ga", 0.5024, 0.4993, 0.61], ["Ga", 0.6665, 0.8321, 0.6085], ["Ga", 0.4975, 0.0026, 0.6078], ["Ga", 0.6684, 0.3323, 0.6082], ["Ga", 0.8311, 0.6715, 0.6072], ["Ga", 0.828, 0.1611, 0.6071], ["N", 0.1634, 0.6653, 0.5958], ["N", 0.3279, 0.9992, 0.5957], ["N", 0.1691, 0.1708, 0.5952], ["N", 0.3338, 0.4993, 0.5958], ["N", 0.4997, 0.8348, 0.5944], ["N", 0.5005, 0.3339, 0.5949], ["N", 0.6618, 0.6655, 0.594], ["N", 0.8336, 0.9962, 0.5949], ["N", 0.6637, 0.1648, 0.5935], ["N", 0.8337, 0.5033, 0.5949], ["N", 0.0012, 0.8372, 0.5951], ["N", 0.9947, 0.3326, 0.5945], ["Ga", 0.164, 0.6667, 0.5522], ["Ga", 0.332, 0.0001, 0.553], ["Ga", 0.1668, 0.1664, 0.5531], ["Ga", 0.3336, 0.4977, 0.5521], ["Ga", 0.502, 0.8352, 0.5515], ["Ga", 0.4998, 0.333, 0.5527], ["Ga", 0.6658, 0.6662, 0.5521], ["Ga", 0.8346, 0.9994, 0.5527], ["Ga", 0.6666, 0.1669, 0.5518], ["Ga", 0.8333, 0.5003, 0.5526], ["Ga", 0.0006, 0.8351, 0.553], ["Ga", 0.9994, 0.3334, 0.5524], ["N", 0.0, 0.5, 0.5384], ["N", 0.1667, 0.8333, 0.5384], ["N", 0.0, 0.0, 0.5384], ["N", 0.1667, 0.3333, 0.5384], ["N", 0.3333, 0.6667, 0.5384], ["N", 0.3333, 0.1667, 0.5384], ["N", 0.5, 0.5, 0.5384], ["N", 0.6667, 0.8333, 0.5384], ["N", 0.5, 0.0, 0.5384], ["N", 0.6667, 0.3333, 0.5384], ["N", 0.8333, 0.6667, 0.5384], ["N", 0.8333, 0.1667, 0.5384], ["Ga", 0.0, 0.5, 0.496], ["Ga", 0.1667, 0.8333, 0.496], ["Ga", 0.0, 0.0, 0.496], ["Ga", 0.1667, 0.3333, 0.496], ["Ga", 0.3333, 0.6667, 0.496], ["Ga", 0.3333, 0.1667, 0.496], ["Ga", 0.5, 0.5, 0.496], ["Ga", 0.6667, 0.8333, 0.496], ["Ga", 0.5, 0.0, 0.496], ["Ga", 0.6667, 0.3333, 0.496], ["Ga", 0.8333, 0.6667, 0.496], ["Ga", 0.8333, 0.1667, 0.496], ["N", 0.1667, 0.6667, 0.4821], ["N", 0.3333, 1.0, 0.4821], ["N", 0.1667, 0.1667, 0.4821], ["N", 0.3333, 0.5, 0.4821], ["N", 0.5, 0.8333, 0.4821], ["N", 0.5, 0.3333, 0.4821], ["N", 0.6667, 0.6667, 0.4821], ["N", 0.8333, 1.0, 0.4821], ["N", 0.6667, 0.1667, 0.4821], ["N", 0.8333, 0.5, 0.4821], ["N", 0.0, 0.8333, 0.4821], ["N", 1.0, 0.3333, 0.4821], ["Ga", 0.1667, 0.6667, 0.4396], ["Ga", 0.3333, 1.0, 0.4396], ["Ga", 0.1667, 0.1667, 0.4396], ["Ga", 0.3333, 0.5, 0.4396], ["Ga", 0.5, 0.8333, 0.4396], ["Ga", 0.5, 0.3333, 0.4396], ["Ga", 0.6667, 0.6667, 0.4396], ["Ga", 0.8333, 1.0, 0.4396], ["Ga", 0.6667, 0.1667, 0.4396], ["Ga", 0.8333, 0.5, 0.4396], ["Ga", 0.0, 0.8333, 0.4396], ["Ga", 1.0, 0.3333, 0.4396], ["N", 0.0, 0.5, 0.4258], ["N", 0.1667, 0.8333, 0.4258], ["N", 0.0, 0.0, 0.4258], ["N", 0.1667, 0.3333, 0.4258], ["N", 0.3333, 0.6667, 0.4258], ["N", 0.3333, 0.1667, 0.4258], ["N", 0.5, 0.5, 0.4258], ["N", 0.6667, 0.8333, 0.4258], ["N", 0.5, 0.0, 0.4258], ["N", 0.6667, 0.3333, 0.4258], ["N", 0.8333, 0.6667, 0.4258], ["N", 0.8333, 0.1667, 0.4258], ["Ga", 0.0, 0.5, 0.3833], ["Ga", 0.1667, 0.8333, 0.3833], ["Ga", 0.0, 0.0, 0.3833], ["Ga", 0.1667, 0.3333, 0.3833], ["Ga", 0.3333, 0.6667, 0.3833], ["Ga", 0.3333, 0.1667, 0.3833], ["Ga", 0.5, 0.5, 0.3833], ["Ga", 0.6667, 0.8333, 0.3833], ["Ga", 0.5, 0.0, 0.3833], ["Ga", 0.6667, 0.3333, 0.3833], ["Ga", 0.8333, 0.6667, 0.3833], ["Ga", 0.8333, 0.1667, 0.3833], ["N", 0.1667, 0.6667, 0.3694], ["N", 0.3333, 1.0, 0.3694], ["N", 0.1667, 0.1667, 0.3694], ["N", 0.3333, 0.5, 0.3694], ["N", 0.5, 0.8333, 0.3694], ["N", 0.5, 0.3333, 0.3694], ["N", 0.6667, 0.6667, 0.3694], ["N", 0.8333, 1.0, 0.3694], ["N", 0.6667, 0.1667, 0.3694], ["N", 0.8333, 0.5, 0.3694], ["N", 0.0, 0.8333, 0.3694], ["N", 1.0, 0.3333, 0.3694], ["H", 0.3333, 1.0, 0.3473], ["H", 0.1667, 0.1667, 0.3473], ["H", 0.3333, 0.5, 0.3473], ["H", 0.5, 0.8333, 0.3473], ["H", 0.6667, 0.6667, 0.3473], ["H", 0.6667, 0.1667, 0.3473], ["H", 0.8333, 0.5, 0.3473], ["H", 0.0, 0.8333, 0.3473], ["H", 1.0, 0.3333, 0.3473], ["Ga", 0.9948, 0.4972, 0.9994], ["Ga", 0.1587, 0.8216, 0.9992], ["Ga", 0.0012, 0.9975, 0.0028], ["Ga", 0.1684, 0.3324, 0.0029], ["Ga", 0.3339, 0.6629, 0.0001], ["Ga", 0.3327, 0.1649, 0.0011], ["Ga", 0.4995, 0.4974, 0.9971], ["Ga", 0.6672, 0.834, 0.0003], ["Ga", 0.4907, 0.9945, 0.999], ["Ga", 0.6641, 0.3287, 0.0074], ["Ga", 0.8311, 0.665, 0.9979], ["Ga", 0.8352, 0.1636, 0.9974], ["N", 0.1643, 0.6597, 0.0138], ["N", 0.3249, 0.9927, 0.0139], ["N", 0.1673, 0.1647, 0.0154], ["N", 0.338, 0.4988, 0.0146], ["N", 0.4993, 0.8329, 0.0135], ["N", 0.4997, 0.3336, 0.0144], ["N", 0.6654, 0.6639, 0.0127], ["N", 0.8331, 0.9992, 0.0144], ["N", 0.664, 0.1609, 0.0132], ["N", 0.8302, 0.4991, 0.0135], ["N", 0.9961, 0.8261, 0.0142], ["N", 0.9964, 0.3318, 0.0136], ["Ga", 0.1669, 0.6661, 0.0561], ["Ga", 0.3319, 0.9985, 0.056], ["Ga", 0.1668, 0.1664, 0.0571], ["Ga", 0.3349, 0.5005, 0.0564], ["Ga", 0.5, 0.8331, 0.056], ["Ga", 0.4983, 0.3341, 0.0571], ["Ga", 0.6665, 0.666, 0.0554], ["Ga", 0.8331, 0.0, 0.0564], ["Ga", 0.6666, 0.1637, 0.0565], ["Ga", 0.835, 0.5022, 0.0568], ["Ga", 0.9998, 0.832, 0.0563], ["Ga", 0.999, 0.333, 0.056], ["N", 0.0, 0.5, 0.0702], ["N", 0.1667, 0.8333, 0.0702], ["N", 0.0, 0.0, 0.0702], ["N", 0.1667, 0.3333, 0.0702], ["N", 0.3333, 0.6667, 0.0702], ["N", 0.3333, 0.1667, 0.0702], ["N", 0.5, 0.5, 0.0702], ["N", 0.6667, 0.8333, 0.0702], ["N", 0.5, 0.0, 0.0702], ["N", 0.6667, 0.3333, 0.0702], ["N", 0.8333, 0.6667, 0.0702], ["N", 0.8333, 0.1667, 0.0702], ["Ga", 0.0, 0.5, 0.1127], ["Ga", 0.1667, 0.8333, 0.1127], ["Ga", 0.0, 0.0, 0.1127], ["Ga", 0.1667, 0.3333, 0.1127], ["Ga", 0.3333, 0.6667, 0.1127], ["Ga", 0.3333, 0.1667, 0.1127], ["Ga", 0.5, 0.5, 0.1127], ["Ga", 0.6667, 0.8333, 0.1127], ["Ga", 0.5, 0.0, 0.1127], ["Ga", 0.6667, 0.3333, 0.1127], ["Ga", 0.8333, 0.6667, 0.1127], ["Ga", 0.8333, 0.1667, 0.1127], ["N", 0.1667, 0.6667, 0.1266], ["N", 0.3333, 1.0, 0.1266], ["N", 0.1667, 0.1667, 0.1266], ["N", 0.3333, 0.5, 0.1266], ["N", 0.5, 0.8333, 0.1266], ["N", 0.5, 0.3333, 0.1266], ["N", 0.6667, 0.6667, 0.1266], ["N", 0.8333, 1.0, 0.1266], ["N", 0.6667, 0.1667, 0.1266], ["N", 0.8333, 0.5, 0.1266], ["N", 0.0, 0.8333, 0.1266], ["N", 1.0, 0.3333, 0.1266], ["Ga", 0.1667, 0.6667, 0.169], ["Ga", 0.3333, 1.0, 0.169], ["Ga", 0.1667, 0.1667, 0.169], ["Ga", 0.3333, 0.5, 0.169], ["Ga", 0.5, 0.8333, 0.169], ["Ga", 0.5, 0.3333, 0.169], ["Ga", 0.6667, 0.6667, 0.169], ["Ga", 0.8333, 1.0, 0.169], ["Ga", 0.6667, 0.1667, 0.169], ["Ga", 0.8333, 0.5, 0.169], ["Ga", 0.0, 0.8333, 0.169], ["Ga", 1.0, 0.3333, 0.169], ["N", 0.0, 0.5, 0.1829], ["N", 0.1667, 0.8333, 0.1829], ["N", 0.0, 0.0, 0.1829], ["N", 0.1667, 0.3333, 0.1829], ["N", 0.3333, 0.6667, 0.1829], ["N", 0.3333, 0.1667, 0.1829], ["N", 0.5, 0.5, 0.1829], ["N", 0.6667, 0.8333, 0.1829], ["N", 0.5, 0.0, 0.1829], ["N", 0.6667, 0.3333, 0.1829], ["N", 0.8333, 0.6667, 0.1829], ["N", 0.8333, 0.1667, 0.1829], ["Ga", 0.0, 0.5, 0.2254], ["Ga", 0.1667, 0.8333, 0.2254], ["Ga", 0.0, 0.0, 0.2254], ["Ga", 0.1667, 0.3333, 0.2254], ["Ga", 0.3333, 0.6667, 0.2254], ["Ga", 0.3333, 0.1667, 0.2254], ["Ga", 0.5, 0.5, 0.2254], ["Ga", 0.6667, 0.8333, 0.2254], ["Ga", 0.5, 0.0, 0.2254], ["Ga", 0.6667, 0.3333, 0.2254], ["Ga", 0.8333, 0.6667, 0.2254], ["Ga", 0.8333, 0.1667, 0.2254], ["N", 0.1667, 0.6667, 0.2393], ["N", 0.3333, 1.0, 0.2393], ["N", 0.1667, 0.1667, 0.2393], ["N", 0.3333, 0.5, 0.2393], ["N", 0.5, 0.8333, 0.2393], ["N", 0.5, 0.3333, 0.2393], ["N", 0.6667, 0.6667, 0.2393], ["N", 0.8333, 1.0, 0.2393], ["N", 0.6667, 0.1667, 0.2393], ["N", 0.8333, 0.5, 0.2393], ["N", 0.0, 0.8333, 0.2393], ["N", 1.0, 0.3333, 0.2393], ["H", 0.3333, 1.0, 0.2614], ["H", 0.1667, 0.1667, 0.2614], ["H", 0.3333, 0.5, 0.2614], ["H", 0.5, 0.8333, 0.2614], ["H", 0.6667, 0.6667, 0.2614], ["H", 0.6667, 0.1667, 0.2614], ["H", 0.8333, 0.5, 0.2614], ["H", 0.0, 0.8333, 0.2614], ["H", 1.0, 0.3333, 0.2614], ["Y", 0.0057, 0.8792, 0.7298], ["O", 0.0356, 0.0371, 0.6503], ["O", 0.8354, 0.7106, 0.7621], ["O", 0.4347, 0.9215, 0.7072], ["O", 0.135, 0.8591, 0.8529], ["Y", 0.6813, 0.6127, 0.8002], ["Y", 0.8892, 0.7924, 0.8701], ["O", 0.1407, 0.7935, 0.9592], ["O", 0.0152, 0.8352, 0.9126], ["O", 0.5124, 0.3283, 0.8719], ["O", 0.7762, 0.4601, 0.8068], ["O", 0.3344, 0.1138, 0.822], ["Y", 0.9362, 0.1555, 0.8707], ["O", 0.0076, 0.9919, 0.963], ["O", 0.848, 0.3247, 0.7563], ["Zr", 0.8475, 0.8485, 0.9372], ["Y", 0.3462, 0.1768, 0.7373], ["O", 0.7068, 0.7388, 0.9048], ["O", 0.4994, 0.8363, 0.9069], ["O", 0.0634, 0.3193, 0.9057], ["O", 0.5139, 0.4933, 0.957], ["O", 0.6717, 0.3243, 0.6475], ["Zr", 0.9845, 0.6508, 0.9266], ["Zr", 0.3781, 0.4975, 0.7323], ["O", 0.6554, 0.1703, 0.8282], ["Y", 0.3242, 0.9862, 0.6749], ["O", 0.1514, 0.8142, 0.6513], ["O", 0.9058, 0.9928, 0.7538], ["O", 0.4684, 0.9948, 0.9597], ["O", 0.3918, 0.3564, 0.7052], ["O", 0.0969, 0.0474, 0.7962], ["Y", 0.2815, 0.9853, 0.9375], ["Y", 0.3166, 0.8083, 0.8755], ["Y", 0.6445, 0.9858, 0.673], ["O", 0.0913, 0.3644, 0.7919], ["Y", 0.6439, 0.8622, 0.8729], ["O", 0.1483, 0.6337, 0.9062], ["Y", 0.2353, 0.2807, 0.8069], ["O", 0.9349, 0.3644, 0.8526], ["O", 0.1008, 0.3082, 0.7084], ["Y", 0.7088, 0.2916, 0.8748], ["O", 0.8088, 0.141, 0.6464], ["Y", 0.9952, 0.2238, 0.748], ["O", 0.3637, 0.0027, 0.894], ["O", 0.5307, 0.5712, 0.7602], ["Y", 0.5858, 0.9545, 0.8052], ["O", 0.5109, 0.193, 0.7039], ["O", 0.4839, 0.4159, 0.8146], ["Y", 0.265, 0.0945, 0.8671], ["Y", 0.246, 0.6024, 0.8001], ["Y", 0.1862, 0.9062, 0.8028], ["O", 0.9834, 0.4931, 0.6507], ["Y", 0.8717, 0.3057, 0.8059], ["O", 0.2272, 0.9263, 0.7538], ["Y", 0.9755, 0.6064, 0.838], ["O", 0.1436, 0.3441, 0.6481], ["O", 0.7137, 0.525, 0.6927], ["O", 0.2637, 0.17, 0.911], ["O", 0.1877, 0.0439, 0.7051], ["O", 0.9134, 0.0084, 0.9062], ["Y", 0.5442, 0.2602, 0.8081], ["O", 0.1805, 0.631, 0.8445], ["Y", 0.9533, 0.6461, 0.6729], ["Zr", 0.5535, 0.3514, 0.6748], ["Y", 0.9572, 0.3065, 0.6732], ["O", 0.6493, 0.6576, 0.8494], ["Y", 0.1435, 0.4855, 0.94], ["O", 0.9784, 0.5062, 0.9588], ["Zr", 0.6701, 0.6789, 0.6754], ["O", 0.6392, 0.2645, 0.9197], ["O", 0.0147, 0.6832, 0.7189], ["O", 0.8746, 0.5788, 0.884], ["Y", 0.1745, 0.4585, 0.8686], ["O", 0.512, 0.186, 0.7652], ["O", 0.1717, 0.3346, 0.9637], ["O", 0.2974, 0.63, 0.7499], ["O", 0.5217, 0.4992, 0.6502], ["O", 0.5248, 0.6681, 0.7071], ["O", 0.3356, 0.6427, 0.9607], ["O", 0.8337, 0.0977, 0.8008], ["O", 0.4847, 0.8383, 0.8445], ["Zr", 0.8898, 0.9471, 0.8017], ["O", 0.8258, 0.6978, 0.6464], ["Y", 0.6453, 0.1547, 0.7343], ["O", 0.6434, 0.8158, 0.6487], ["Y", 0.6465, 0.0689, 0.9308], ["O", 0.903, 0.7647, 0.821], ["O", 0.1561, 0.2299, 0.8539], ["Y", 0.4786, 0.3245, 0.9263], ["O", 0.8444, 0.6742, 0.9568], ["O", 0.6782, 0.8311, 0.9599], ["O", 0.6778, 0.8126, 0.7941], ["O", 0.8126, 0.8167, 0.7042], ["O", 0.3557, 0.8419, 0.7924], ["Y", 0.5018, 0.6666, 0.9321], ["Y", 0.6802, 0.7958, 0.7435], ["O", 0.3575, 0.1851, 0.6509], ["Zr", 0.3545, 0.8367, 0.7464], ["O", 0.8276, 0.151, 0.9584], ["Y", 0.1875, 0.2076, 0.6749], ["O", 0.7939, 0.143, 0.7058], ["O", 0.5724, 0.9399, 0.7552], ["O", 0.3833, 0.5135, 0.8936], ["O", 0.2656, 0.3063, 0.7582], ["O", 0.0649, 0.638, 0.7923], ["O", 0.3197, 0.4947, 0.8325], ["Y", 0.0929, 0.17, 0.9331], ["O", 0.7239, 0.1014, 0.8845], ["Y", 0.9108, 0.5608, 0.7576], ["Zr", 0.4765, 0.4845, 0.8567], ["O", 0.353, 0.1786, 0.962], ["O", 0.8526, 0.9549, 0.8476], ["O", 0.4861, 0.9895, 0.6473]]}, "structure_after_r2scan": {"lattice_angstrom": [[9.567, 5.524, 0.0], [-9.567, 5.524, 0.0], [0.0, 0.0, 46.096]], "sites_fractional": [["Ga", 0.9966, 0.4981, 0.6101], ["Ga", 0.1641, 0.8347, 0.6109], ["Ga", 0.0045, 0.0052, 0.6122], ["Ga", 0.1618, 0.3338, 0.609], ["Ga", 0.3342, 0.668, 0.6021], ["Ga", 0.3366, 0.1722, 0.6098], ["Ga", 0.505, 0.5014, 0.6101], ["Ga", 0.6689, 0.8336, 0.6085], ["Ga", 0.4993, 0.0035, 0.6078], ["Ga", 0.67, 0.3336, 0.6082], ["Ga", 0.8338, 0.6732, 0.6072], ["Ga", 0.8293, 0.1619, 0.607], ["N", 0.1652, 0.6667, 0.5958], ["N", 0.3301, 0.0011, 0.5956], ["N", 0.171, 0.1723, 0.5951], ["N", 0.3357, 0.5006, 0.5957], ["N", 0.5015, 0.8356, 0.5944], ["N", 0.5026, 0.3358, 0.5949], ["N", 0.6644, 0.6671, 0.594], ["N", 0.8355, 0.9975, 0.5947], ["N", 0.665, 0.1661, 0.5934], ["N", 0.8354, 0.5046, 0.5949], ["N", 0.0035, 0.8389, 0.595], ["N", 0.996, 0.334, 0.5945], ["Ga", 0.1643, 0.6669, 0.5524], ["Ga", 0.3322, 0.0005, 0.5531], ["Ga", 0.167, 0.1666, 0.5532], ["Ga", 0.3339, 0.4979, 0.5523], ["Ga", 0.5022, 0.8354, 0.5517], ["Ga", 0.5001, 0.3332, 0.5528], ["Ga", 0.6662, 0.6665, 0.5522], ["Ga", 0.8348, 0.9995, 0.5528], ["Ga", 0.6667, 0.167, 0.5519], ["Ga", 0.8335, 0.5005, 0.5527], ["Ga", 0.001, 0.8354, 0.553], ["Ga", 0.9994, 0.3336, 0.5525], ["N", 0.0, 0.5, 0.5384], ["N", 0.1667, 0.8333, 0.5384], ["N", 0.0, 0.0, 0.5384], ["N", 0.1667, 0.3333, 0.5384], ["N", 0.3333, 0.6667, 0.5384], ["N", 0.3333, 0.1667, 0.5384], ["N", 0.5, 0.5, 0.5384], ["N", 0.6667, 0.8333, 0.5384], ["N", 0.5, 0.0, 0.5384], ["N", 0.6667, 0.3333, 0.5384], ["N", 0.8333, 0.6667, 0.5384], ["N", 0.8333, 0.1667, 0.5384], ["Ga", 0.0, 0.5, 0.496], ["Ga", 0.1667, 0.8333, 0.496], ["Ga", 0.0, 0.0, 0.496], ["Ga", 0.1667, 0.3333, 0.496], ["Ga", 0.3333, 0.6667, 0.496], ["Ga", 0.3333, 0.1667, 0.496], ["Ga", 0.5, 0.5, 0.496], ["Ga", 0.6667, 0.8333, 0.496], ["Ga", 0.5, 0.0, 0.496], ["Ga", 0.6667, 0.3333, 0.496], ["Ga", 0.8333, 0.6667, 0.496], ["Ga", 0.8333, 0.1667, 0.496], ["N", 0.1667, 0.6667, 0.4821], ["N", 0.3333, 1.0, 0.4821], ["N", 0.1667, 0.1667, 0.4821], ["N", 0.3333, 0.5, 0.4821], ["N", 0.5, 0.8333, 0.4821], ["N", 0.5, 0.3333, 0.4821], ["N", 0.6667, 0.6667, 0.4821], ["N", 0.8333, 1.0, 0.4821], ["N", 0.6667, 0.1667, 0.4821], ["N", 0.8333, 0.5, 0.4821], ["N", 0.0, 0.8333, 0.4821], ["N", 1.0, 0.3333, 0.4821], ["Ga", 0.1667, 0.6667, 0.4396], ["Ga", 0.3333, 1.0, 0.4396], ["Ga", 0.1667, 0.1667, 0.4396], ["Ga", 0.3333, 0.5, 0.4396], ["Ga", 0.5, 0.8333, 0.4396], ["Ga", 0.5, 0.3333, 0.4396], ["Ga", 0.6667, 0.6667, 0.4396], ["Ga", 0.8333, 1.0, 0.4396], ["Ga", 0.6667, 0.1667, 0.4396], ["Ga", 0.8333, 0.5, 0.4396], ["Ga", 0.0, 0.8333, 0.4396], ["Ga", 1.0, 0.3333, 0.4396], ["N", 0.0, 0.5, 0.4258], ["N", 0.1667, 0.8333, 0.4258], ["N", 0.0, 0.0, 0.4258], ["N", 0.1667, 0.3333, 0.4258], ["N", 0.3333, 0.6667, 0.4258], ["N", 0.3333, 0.1667, 0.4258], ["N", 0.5, 0.5, 0.4258], ["N", 0.6667, 0.8333, 0.4258], ["N", 0.5, 0.0, 0.4258], ["N", 0.6667, 0.3333, 0.4258], ["N", 0.8333, 0.6667, 0.4258], ["N", 0.8333, 0.1667, 0.4258], ["Ga", 0.0, 0.5, 0.3833], ["Ga", 0.1667, 0.8333, 0.3833], ["Ga", 0.0, 0.0, 0.3833], ["Ga", 0.1667, 0.3333, 0.3833], ["Ga", 0.3333, 0.6667, 0.3833], ["Ga", 0.3333, 0.1667, 0.3833], ["Ga", 0.5, 0.5, 0.3833], ["Ga", 0.6667, 0.8333, 0.3833], ["Ga", 0.5, 0.0, 0.3833], ["Ga", 0.6667, 0.3333, 0.3833], ["Ga", 0.8333, 0.6667, 0.3833], ["Ga", 0.8333, 0.1667, 0.3833], ["N", 0.1667, 0.6667, 0.3694], ["N", 0.3333, 1.0, 0.3694], ["N", 0.1667, 0.1667, 0.3694], ["N", 0.3333, 0.5, 0.3694], ["N", 0.5, 0.8333, 0.3694], ["N", 0.5, 0.3333, 0.3694], ["N", 0.6667, 0.6667, 0.3694], ["N", 0.8333, 1.0, 0.3694], ["N", 0.6667, 0.1667, 0.3694], ["N", 0.8333, 0.5, 0.3694], ["N", 0.0, 0.8333, 0.3694], ["N", 1.0, 0.3333, 0.3694], ["H", 0.3333, 1.0, 0.3473], ["H", 0.1667, 0.1667, 0.3473], ["H", 0.3333, 0.5, 0.3473], ["H", 0.5, 0.8333, 0.3473], ["H", 0.6667, 0.6667, 0.3473], ["H", 0.6667, 0.1667, 0.3473], ["H", 0.8333, 0.5, 0.3473], ["H", 0.0, 0.8333, 0.3473], ["H", 1.0, 0.3333, 0.3473], ["Ga", 0.997, 0.4987, 0.9988], ["Ga", 0.1609, 0.8238, 0.9992], ["Ga", 0.0037, 0.0003, 0.0025], ["Ga", 0.1696, 0.3349, 0.0026], ["Ga", 0.3366, 0.6656, 0.0001], ["Ga", 0.3352, 0.1676, 0.001], ["Ga", 0.5013, 0.4999, 0.9972], ["Ga", 0.6699, 0.8359, 0.0005], ["Ga", 0.4928, 0.9968, 0.9986], ["Ga", 0.6659, 0.3309, 0.0068], ["Ga", 0.8331, 0.6676, 0.9977], ["Ga", 0.8361, 0.1648, 0.9972], ["N", 0.1663, 0.6613, 0.0137], ["N", 0.327, 0.995, 0.0138], ["N", 0.1696, 0.1676, 0.0152], ["N", 0.3394, 0.5009, 0.0145], ["N", 0.5018, 0.8354, 0.0134], ["N", 0.5018, 0.3361, 0.0144], ["N", 0.6674, 0.6656, 0.0129], ["N", 0.8358, 0.0013, 0.0144], ["N", 0.6656, 0.163, 0.0131], ["N", 0.8326, 0.5013, 0.0131], ["N", 0.998, 0.8286, 0.0142], ["N", 0.9975, 0.3334, 0.0135], ["Ga", 0.167, 0.6662, 0.0559], ["Ga", 0.332, 0.9987, 0.0559], ["Ga", 0.167, 0.1668, 0.0569], ["Ga", 0.335, 0.5007, 0.0563], ["Ga", 0.5002, 0.8336, 0.0558], ["Ga", 0.4987, 0.3345, 0.0569], ["Ga", 0.6667, 0.6662, 0.0554], ["Ga", 0.8334, 0.0004, 0.0563], ["Ga", 0.6667, 0.164, 0.0563], ["Ga", 0.8353, 0.5026, 0.0566], ["Ga", 0.9999, 0.8324, 0.0562], ["Ga", 0.999, 0.3332, 0.0558], ["N", 0.0, 0.5, 0.0702], ["N", 0.1667, 0.8333, 0.0702], ["N", 0.0, 0.0, 0.0702], ["N", 0.1667, 0.3333, 0.0702], ["N", 0.3333, 0.6667, 0.0702], ["N", 0.3333, 0.1667, 0.0702], ["N", 0.5, 0.5, 0.0702], ["N", 0.6667, 0.8333, 0.0702], ["N", 0.5, 0.0, 0.0702], ["N", 0.6667, 0.3333, 0.0702], ["N", 0.8333, 0.6667, 0.0702], ["N", 0.8333, 0.1667, 0.0702], ["Ga", 0.0, 0.5, 0.1127], ["Ga", 0.1667, 0.8333, 0.1127], ["Ga", 0.0, 0.0, 0.1127], ["Ga", 0.1667, 0.3333, 0.1127], ["Ga", 0.3333, 0.6667, 0.1127], ["Ga", 0.3333, 0.1667, 0.1127], ["Ga", 0.5, 0.5, 0.1127], ["Ga", 0.6667, 0.8333, 0.1127], ["Ga", 0.5, 0.0, 0.1127], ["Ga", 0.6667, 0.3333, 0.1127], ["Ga", 0.8333, 0.6667, 0.1127], ["Ga", 0.8333, 0.1667, 0.1127], ["N", 0.1667, 0.6667, 0.1266], ["N", 0.3333, 1.0, 0.1266], ["N", 0.1667, 0.1667, 0.1266], ["N", 0.3333, 0.5, 0.1266], ["N", 0.5, 0.8333, 0.1266], ["N", 0.5, 0.3333, 0.1266], ["N", 0.6667, 0.6667, 0.1266], ["N", 0.8333, 1.0, 0.1266], ["N", 0.6667, 0.1667, 0.1266], ["N", 0.8333, 0.5, 0.1266], ["N", 0.0, 0.8333, 0.1266], ["N", 1.0, 0.3333, 0.1266], ["Ga", 0.1667, 0.6667, 0.169], ["Ga", 0.3333, 1.0, 0.169], ["Ga", 0.1667, 0.1667, 0.169], ["Ga", 0.3333, 0.5, 0.169], ["Ga", 0.5, 0.8333, 0.169], ["Ga", 0.5, 0.3333, 0.169], ["Ga", 0.6667, 0.6667, 0.169], ["Ga", 0.8333, 1.0, 0.169], ["Ga", 0.6667, 0.1667, 0.169], ["Ga", 0.8333, 0.5, 0.169], ["Ga", 0.0, 0.8333, 0.169], ["Ga", 1.0, 0.3333, 0.169], ["N", 0.0, 0.5, 0.1829], ["N", 0.1667, 0.8333, 0.1829], ["N", 0.0, 0.0, 0.1829], ["N", 0.1667, 0.3333, 0.1829], ["N", 0.3333, 0.6667, 0.1829], ["N", 0.3333, 0.1667, 0.1829], ["N", 0.5, 0.5, 0.1829], ["N", 0.6667, 0.8333, 0.1829], ["N", 0.5, 0.0, 0.1829], ["N", 0.6667, 0.3333, 0.1829], ["N", 0.8333, 0.6667, 0.1829], ["N", 0.8333, 0.1667, 0.1829], ["Ga", 0.0, 0.5, 0.2254], ["Ga", 0.1667, 0.8333, 0.2254], ["Ga", 0.0, 0.0, 0.2254], ["Ga", 0.1667, 0.3333, 0.2254], ["Ga", 0.3333, 0.6667, 0.2254], ["Ga", 0.3333, 0.1667, 0.2254], ["Ga", 0.5, 0.5, 0.2254], ["Ga", 0.6667, 0.8333, 0.2254], ["Ga", 0.5, 0.0, 0.2254], ["Ga", 0.6667, 0.3333, 0.2254], ["Ga", 0.8333, 0.6667, 0.2254], ["Ga", 0.8333, 0.1667, 0.2254], ["N", 0.1667, 0.6667, 0.2393], ["N", 0.3333, 1.0, 0.2393], ["N", 0.1667, 0.1667, 0.2393], ["N", 0.3333, 0.5, 0.2393], ["N", 0.5, 0.8333, 0.2393], ["N", 0.5, 0.3333, 0.2393], ["N", 0.6667, 0.6667, 0.2393], ["N", 0.8333, 1.0, 0.2393], ["N", 0.6667, 0.1667, 0.2393], ["N", 0.8333, 0.5, 0.2393], ["N", 0.0, 0.8333, 0.2393], ["N", 1.0, 0.3333, 0.2393], ["H", 0.3333, 1.0, 0.2614], ["H", 0.1667, 0.1667, 0.2614], ["H", 0.3333, 0.5, 0.2614], ["H", 0.5, 0.8333, 0.2614], ["H", 0.6667, 0.6667, 0.2614], ["H", 0.6667, 0.1667, 0.2614], ["H", 0.8333, 0.5, 0.2614], ["H", 0.0, 0.8333, 0.2614], ["H", 1.0, 0.3333, 0.2614], ["Y", 0.0181, 0.8881, 0.7304], ["O", 0.0383, 0.0403, 0.6501], ["O", 0.8542, 0.726, 0.763], ["O", 0.441, 0.9253, 0.7069], ["O", 0.1521, 0.8729, 0.8532], ["Y", 0.698, 0.6265, 0.8005], ["Y", 0.8994, 0.8029, 0.8701], ["O", 0.145, 0.7993, 0.9595], ["O", 0.0206, 0.8419, 0.9128], ["O", 0.5209, 0.3398, 0.873], ["O", 0.7926, 0.4745, 0.8063], ["O", 0.3479, 0.1299, 0.8219], ["Y", 0.9449, 0.1676, 0.87], ["O", 0.0159, 0.9995, 0.9627], ["O", 0.8651, 0.3366, 0.7562], ["Zr", 0.8548, 0.8554, 0.9372], ["Y", 0.3556, 0.1875, 0.7373], ["O", 0.7143, 0.7464, 0.905], ["O", 0.5121, 0.8492, 0.9074], ["O", 0.073, 0.3301, 0.9051], ["O", 0.5166, 0.4978, 0.9571], ["O", 0.6725, 0.3262, 0.6474], ["Zr", 0.9899, 0.6565, 0.9267], ["Zr", 0.3979, 0.5135, 0.7327], ["O", 0.6713, 0.1834, 0.8272], ["Y", 0.3302, 0.9916, 0.6754], ["O", 0.1576, 0.8199, 0.6511], ["O", 0.9183, 0.0036, 0.7536], ["O", 0.4716, 0.001, 0.9595], ["O", 0.3991, 0.3667, 0.7051], ["O", 0.1123, 0.0612, 0.7951], ["Y", 0.2828, 0.991, 0.9374], ["Y", 0.33, 0.8212, 0.8759], ["Y", 0.6443, 0.9852, 0.6733], ["O", 0.1088, 0.3811, 0.793], ["Y", 0.6575, 0.8759, 0.8737], ["O", 0.1581, 0.6498, 0.9066], ["Y", 0.2526, 0.2947, 0.8072], ["O", 0.9482, 0.3785, 0.8525], ["O", 0.0964, 0.3017, 0.7077], ["Y", 0.7239, 0.3104, 0.8757], ["O", 0.8087, 0.1404, 0.6459], ["Y", 0.0174, 0.2374, 0.7498], ["O", 0.3786, 0.0171, 0.8949], ["O", 0.5512, 0.5837, 0.7602], ["Y", 0.6033, 0.9681, 0.8054], ["O", 0.5155, 0.1984, 0.704], ["O", 0.501, 0.4296, 0.8154], ["Y", 0.2802, 0.1083, 0.8673], ["Y", 0.2638, 0.618, 0.8006], ["Y", 0.2027, 0.9206, 0.8028], ["O", 0.9853, 0.4961, 0.6505], ["Y", 0.8869, 0.3192, 0.8058], ["O", 0.2429, 0.9381, 0.7538], ["Y", 0.9919, 0.6203, 0.8382], ["O", 0.1448, 0.3454, 0.6478], ["O", 0.7198, 0.5285, 0.6924], ["O", 0.2664, 0.176, 0.9111], ["O", 0.1972, 0.0519, 0.7053], ["O", 0.9167, 0.0155, 0.9059], ["Y", 0.5593, 0.2734, 0.8079], ["O", 0.1962, 0.6439, 0.8448], ["Y", 0.9624, 0.6527, 0.6732], ["Zr", 0.5566, 0.3562, 0.6747], ["Y", 0.9562, 0.3059, 0.6729], ["O", 0.665, 0.6709, 0.8497], ["Y", 0.1552, 0.4977, 0.939], ["O", 0.9856, 0.5101, 0.9582], ["Zr", 0.6804, 0.6853, 0.6754], ["O", 0.6496, 0.2781, 0.9202], ["O", 0.0252, 0.6926, 0.7191], ["O", 0.8827, 0.5846, 0.884], ["Y", 0.1878, 0.4675, 0.8677], ["O", 0.5253, 0.2043, 0.7649], ["O", 0.1731, 0.3417, 0.9634], ["O", 0.3155, 0.6429, 0.7502], ["O", 0.5283, 0.5053, 0.6501], ["O", 0.5394, 0.6835, 0.7073], ["O", 0.3447, 0.6509, 0.9607], ["O", 0.8544, 0.1128, 0.8012], ["O", 0.5002, 0.8535, 0.845], ["Zr", 0.9059, 0.9594, 0.8019], ["O", 0.8333, 0.7005, 0.6463], ["Y", 0.6588, 0.1689, 0.7344], ["O", 0.6492, 0.818, 0.6486], ["Y", 0.6487, 0.078, 0.9302], ["O", 0.9196, 0.7783, 0.8214], ["O", 0.1671, 0.2431, 0.8534], ["Y", 0.4833, 0.3303, 0.9264], ["O", 0.8493, 0.6791, 0.9568], ["O", 0.686, 0.8333, 0.9603], ["O", 0.6939, 0.8265, 0.7938], ["O", 0.8257, 0.8215, 0.7042], ["O", 0.373, 0.857, 0.7928], ["Y", 0.5112, 0.6751, 0.9322], ["Y", 0.6974, 0.8116, 0.7435], ["O", 0.3607, 0.1892, 0.6508], ["Zr", 0.3701, 0.8494, 0.7468], ["O", 0.8278, 0.151, 0.9583], ["Y", 0.1888, 0.2101, 0.6751], ["O", 0.7905, 0.147, 0.704], ["O", 0.5881, 0.9558, 0.7553], ["O", 0.394, 0.529, 0.8934], ["O", 0.2752, 0.3201, 0.758], ["O", 0.0819, 0.6529, 0.7926], ["O", 0.3379, 0.5096, 0.8324], ["Y", 0.0952, 0.1777, 0.9328], ["O", 0.7341, 0.1163, 0.8843], ["Y", 0.9262, 0.5727, 0.7582], ["Zr", 0.4917, 0.4988, 0.8571], ["O", 0.3598, 0.1841, 0.962], ["O", 0.8637, 0.9655, 0.8475], ["O", 0.4874, 0.9897, 0.6471]]}, "definitions": "The barrier for holes is the channel's valence edge less the insulator's, and that for electrons is the insulator's conduction edge less the channel's. By our own rule, the glass's valence edge passes over one filled level for every 20 anions, which in oxides usually puts it 0.2 to 0.7 eV under the highest, and with nitrogen can put it further. Its conduction edge passes over up to as many empty levels that are spread over fewer than ten atoms.", "run_times": ["r²SCAN and HSE06 on the channel's crystal (4 atoms): 11 s on 16 vCPUs (Intel Xeon).", "melt, quench and vibrations of the glass with PET-MAD, 6 runs (104 atoms): 812 to 2,100 s each on 4 vCPUs (AMD EPYC, Intel Xeon).", "r²SCAN relaxation of the glass in the DFT code, 6 runs (104 atoms): 89 to 534 s each on 16 vCPUs (AMD EPYC).", "levels of the glass in the DFT code, once with HSE06 and twice with dielectric-dependent PBE0, 6 runs (104 atoms): 220 to 393 s each on 16 vCPUs (AMD EPYC).", "melt and quench of the insulator on the channel with PET-MAD, 10 runs (281 atoms): 945 to 1,858 s each on 16 vCPUs (AMD EPYC, Intel Xeon).", "r²SCAN relaxation of the stack in the DFT code, 10 runs (371 atoms): 319 to 731 s each on 16 vCPUs (AMD EPYC, Intel Xeon)."]}